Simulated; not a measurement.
{"formula": "KCN4HO5", "space_group": "Cc", "property": "band gap", "method": {"name": "HSE06, without phonons or spin–orbit coupling, but for the values that name the coupling", "program": "dft", "known_error": "In our tests on crystals other than halides to which it gave 4 to 6 eV, HSE06 missed 14 measured band gaps by 0.4 eV on average, nearly always too narrow, and 28 edges of absorption by as much, either way."}, "notes": ["HSE06's band edges were sought on its k-mesh, at points where the ground state's bands lie at or near their edges, and where its own levels pointed to a narrower gap. So a place that symmetry doesn't fix is usually taken from those bands, and is only rough.", "Coordinates of k are in the reciprocal axes of the conventional cell."], "values": {"band_gap_eV": 4.51, "gap_type": "indirect, but nearly direct", "valence_top_at": "zone-boundary point k = (1, 0, 0)", "conduction_bottom_at": "near k = (0.02, 0, −0.3)", "least_direct_gap_eV": 4.54, "least_direct_gap_at": "near k = (0.02, 0, −0.3)", "band_gap_with_spin_orbit_eV": 4.51}, "structure": {"cell": {"a": 13.705, "b": 6.079, "c": 9.64, "beta": 133.41}, "sites": [["K", "4a", 0, 0.0496, 0], ["C", "4a", 0.2174, 0.2149, 0.9325], ["N", "4a", 0.1828, 0.4701, 0.2699], ["N", "4a", 0.2685, 0.3968, 0.919], ["N", "4a", 0.3263, 0.1106, 0.6434], ["N", "4a", 0.3312, 0.0913, 0.0862], ["H", "4a", 0.4238, 0.124, 0.136], ["O", "4a", 0.0635, 0.4861, 0.6292], ["O", "4a", 0.1021, 0.1576, 0.843], ["O", "4a", 0.2231, 0.1712, 0.599], ["O", "4a", 0.2334, 0.2933, 0.278], ["O", "4a", 0.4315, 0.2152, 0.7423]], "relaxed_in": "r²SCAN", "starting_structure": "a calculated one from the Materials Cloud three-dimensional crystals database, as copied in the data set Massive Atomic Diversity"}, "ground_state": {"method": "r²SCAN", "program": "dft", "energy_above_hull_meV_per_atom": 408, "band_gap_eV": 3.34, "magnetic_order": "none"}, "notes_on_the_results": {"notes": ["Spin–orbit coupling doesn't change the gap in r²SCAN on this structure, and so is taken not to change HSE06's."]}, "run_times": {"this_property": ["HSE06 single point with band energies (24 atoms, 18 k-points, bands at 6 k-points): 36 s on 16 vCPUs (Intel Xeon).", "r²SCAN+SOC single point with band energies (24 atoms, 36 k-points, with a search for the band edges over many further k-points): 55 s on 16 vCPUs (AMD EPYC).", "Together these used 24 vCPU-minutes.", "Of these, the runs added for a study of the band edges with spin–orbit coupling (methods run: r²SCAN+SOC) used 15 vCPU-minutes.", "A calculation may also rest on runs that weren't added for it."]}}